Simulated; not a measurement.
{"formula": "Zr2VAl3", "space_group": "R-3m", "property": "magnetic moments under pressure", "method": {"name": "r²SCAN, from cells of slightly less and more volume with the shape and atoms relaxed, at 0 K", "program": "dft", "known_error": "In our tests of r²SCAN on three strongly magnetic metals, the net moment's fall with pressure was within 12% of the measured one in two of them, but three times too small in YFe₂, and in 29 crystals whose d ln m/d ln V was 1 or more, another meta-GGA found no magnetic order in half, and typically differed by a factor of two in the rest."}, "notes": ["The remaining notes are on the crystal's structure and ground state.", "r²SCAN can give a metal moments that are too large, or that the real one lacks, and can choose the wrong order."], "structure": {"cell": {"a": 5.332, "c": 13.079}, "sites": [["Zr", "6c", 0, 0, 0.3724], ["V", "3a", 0, 0, 0], ["Al", "9d", 0.5, 0, 0.5]], "relaxed_in": "r²SCAN", "starting_structure": "a calculated one from the Alexandria database"}, "values": {"log_moment_slope_with_log_volume": 1.09, "hydrostatic_bulk_modulus_GPa": 119}, "ground_state": {"method": "r²SCAN", "program": "dft", "energy_above_hull_meV_per_atom": 0, "magnetic_order": "antiferromagnetic"}, "notes_on_the_results": {"notes": ["With 2% less and more volume (steps of 0.02 in ln V), and the shape and atoms relaxed, in the same magnetic order, the pressure changes by +2.48 and −2.29 GPa, which is a bulk modulus of 119 GPa. Each 1% of volume changes a by 0.34% and c by 0.32%.", "The integral of the spin density's size, which is 0.72 μB per atom, changes by −2.20% when squeezed and by +2.17% when stretched, so d ln m/d ln V is 1.09."]}, "run_times": {"this_property": ["r²SCAN relaxation in a fixed cell, 5 runs (12 atoms, 500 k-points, spin-polarised): from 10 s to 13 s (both of those: 2 steps) on 16 vCPUs (AMD EPYC), summing to 56 s."]}}